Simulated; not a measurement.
{"formula": "LaYRu2Ga2", "space_group": "P-3m1", "property": "pair of antisites", "of": {"defect": "two of Ga, La, Ru and Y on each other's sites", "charge": 0}, "method": {"name": "r²SCAN supercell, relaxed in a fixed cell", "program": "dft", "known_error": "It wasn't checked against measurement; in our tests larger cells changed it by up to 0.52 eV, and may change it by more where the two atoms aren't neighbours or leave their sites."}, "caution": "Some of these results are doubtful; see the notes after them.", "values": {"energy_to_exchange_two_nearby_atoms_eV": null}, "structure": {"cell": {"a": 4.289, "c": 7.882}, "sites": [["La", "1a", 0, 0, 0], ["Y", "1b", 0, 0, 0.5], ["Ru", "2d", "1/3", "2/3", 0.2645], ["Ga", "2d", "1/3", "2/3", 0.7263]], "relaxed_in": "r²SCAN", "starting_structure": "a calculated one from the Alexandria database"}, "ground_state": {"method": "r²SCAN", "program": "dft", "energy_above_hull_meV_per_atom": 116, "magnetic_order": "none"}, "notes_on_the_results": {"notes": ["Another defect let the crystal relax to a form that is 5 meV per atom lower, so the crystal may be unstable, though in a metal so small a gain may come from the sampling of k-points.", "Its energy isn't settled. Of the 19 atoms over 5.3 Å away, it moves 1 by more than the 0.5 Å that is allowed. The largest such move is Ru's 0.73 Å, so the supercell may be too small for it, or the crystal unstable. A pair that lies 0.48 eV above the cheapest fails a check. Of the 12 atoms over 5.3 Å away, it moves 2 by more than the 0.5 Å that is allowed. The largest such move is Ru's 0.54 Å, so the supercell may be too small for it, or the crystal unstable. In a supercell of 54 atoms that repeats every 10.8 Å, the calculation gave −0.02 eV for the exchange of Ga–Y (3.05 Å). A lone swap's energy in this crystal may be very different, so nothing here counts as a value. A learned potential (PET-OMat) gave DFT its first guess."]}, "run_times": {"this_property": ["The learned potential PET-OMat, relaxations of a supercell with an antisite pair, 2 runs (54 atoms): 54 s (6 defect positions) and 61 s (2 defect positions) on 16 vCPUs.", "r²SCAN relaxation in a fixed cell, 9 runs (54 atoms, 3×3×3 k-mesh): from 84 s (4 steps) to 11 min (19 steps) on 16 vCPUs (Intel Xeon), summing to 42 min.", "r²SCAN single point, 17 runs: from 52 s (6 atoms, 1,575 k-points) to 8.7 min (54 atoms, 175 k-points) on 16 vCPUs (Intel Xeon), summing to 60 min.", "r²SCAN single point (6 atoms, 243 k-points): 9 s on 4 vCPUs (Intel Xeon).", "Together these used 28 vCPU-hours.", "Its runs, timed or not, include those on the perfect crystal."]}}